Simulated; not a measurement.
{"material": "amorphous Ge₁₆In₁₂Se₇₂", "nominal_atomic_percent": {"Ge": 16.0, "In": 12.0, "Se": 72.0}, "how_its_cells_were_made": "A learned potential (a NEP) cooled 6 melts of about 100 atoms (starting temperature 1200 K) at 0.7 K/ps, under 0.3 GPa, and another, PET-MAD, annealed them. VASP, in r²SCAN+rVV10 without spin, then relaxed each glass's atoms and volume at 0 K. The melts were cooled under a load, which was chosen to bring six trial glasses near their measured densities. So fast a quench leaves more disorder than a real glass has, and the composition may really crystallise or unmix.", "cell": "Number 3 of 6. One cell's values scatter about the glass's.", "atoms_in_the_cell": {"Ge": 16, "In": 12, "Se": 72}, "structure": {"method": "A learned potential's quench, last relaxed in r²SCAN+rVV10 by our DFT code.", "cubic_cell_side_angstrom": 14.219, "positions_angstrom": {"Ge": [[0.85, 2.41, 2.65], [3.07, 0.87, 4.95], [14.06, 13.69, 13.21], [2.18, 6.56, 12.23], [4.93, 7.46, 4.46], [12.84, 10.94, 6.82], [13.57, 5.42, 7.28], [5.23, 6.25, 10.25], [5.31, 4.29, 13.43], [11.48, 0.34, 10.42], [8.26, 1.99, 5.9], [8.93, 3.93, 3.54], [6.81, 0.77, 13.22], [1.94, 11.49, 11.35], [4.84, 0.34, 1.86], [12.6, 2.82, 8.84]], "In": [[10.66, 7.33, 9.1], [1.49, 8.35, 4.5], [12.64, 10.37, 10.98], [0.71, 9.15, 0.66], [12.5, 11.12, 3.11], [8.81, 7.44, 12.17], [12.78, 6.81, 13.65], [7.96, 4.43, 8.81], [9.83, 8.61, 1.4], [12.52, 4.86, 2.61], [2.65, 4.61, 5.09], [6.53, 10.34, 2.37]], "Se": [[0.21, 2.73, 0.28], [8.12, 4.19, 1.31], [0.48, 4.01, 8.8], [5.43, 4.15, 9.26], [3.72, 12.48, 2.13], [7.01, 2.97, 12.36], [6.59, 7.95, 9.21], [0.07, 6.53, 1.53], [1.0, 11.24, 6.76], [2.98, 4.34, 12.94], [8.36, 11.86, 3.31], [5.06, 1.58, 3.86], [10.2, 9.23, 10.77], [12.23, 3.59, 0.3], [2.57, 4.02, 2.6], [1.06, 0.86, 11.69], [11.5, 4.24, 7.21], [7.44, 6.68, 7.35], [6.04, 6.43, 12.51], [12.52, 0.48, 8.29], [9.5, 7.72, 6.83], [11.73, 2.62, 11.07], [7.14, 0.33, 1.32], [12.68, 9.49, 13.66], [7.17, 6.92, 3.93], [4.3, 10.87, 11.33], [13.02, 0.12, 1.02], [12.04, 12.47, 5.26], [13.23, 7.63, 8.32], [4.96, 9.88, 4.62], [11.44, 8.8, 3.36], [4.6, 0.01, 12.71], [3.3, 7.4, 2.8], [5.89, 13.55, 9.26], [11.62, 11.48, 8.71], [10.42, 5.73, 3.84], [6.57, 10.61, 6.22], [4.88, 11.1, 0.61], [7.17, 7.86, 1.7], [9.07, 2.23, 8.1], [2.85, 8.36, 13.63], [3.49, 13.36, 6.57], [12.11, 12.86, 12.04], [4.51, 0.79, 7.96], [1.3, 13.4, 10.05], [11.43, 12.61, 1.32], [9.83, 1.79, 4.14], [5.74, 4.27, 1.57], [9.64, 5.41, 10.56], [13.24, 2.77, 4.01], [7.92, 13.08, 7.64], [1.47, 0.17, 3.35], [7.34, 9.37, 13.23], [0.87, 10.43, 2.96], [4.2, 6.29, 6.36], [2.34, 2.46, 6.52], [10.24, 6.41, 14.15], [2.03, 9.14, 6.89], [14.16, 6.03, 11.62], [8.71, 13.65, 12.72], [7.19, 4.01, 5.18], [9.21, 10.56, 14.01], [3.03, 7.03, 10.03], [0.84, 9.69, 10.4], [8.62, 10.37, 5.11], [12.38, 8.58, 6.21], [3.71, 1.51, 0.07], [1.48, 11.99, 13.63], [0.27, 5.93, 5.11], [7.07, 14.09, 5.79], [4.83, 11.38, 9.15], [9.16, 13.85, 10.41]]}}, "density": {"method": "The volume that VASP's r²SCAN+rVV10 gave after the learned potential's quench.", "known_error": "It was about 4% under the measured density in 32 chalcogenide glasses and films.", "g_per_cm3": 4.75}, "thermal_conductivity": {"method": "Calculated by the harmonic theory of Allen and Feldman, in r²SCAN+rVV10 without spin, by our plane-wave PAW DFT code. That relaxed the cell's atoms again at its volume, to 0.003 eV/Å, and found its force constants by perturbation theory, at 300 eV and Γ. They were interpolated to 4×4×4 wavevectors, with the long-ranged forces of the Born charges. A mode's diffusivity sums its couplings to the others by the heat flux, and we gave that sum's delta function a Gaussian's standard deviation of 0.39 meV, which is four spacings of the lower half of the modes. The modes have Bose–Einstein statistics, and the structure is frozen at every temperature. Anharmonicity, the long free paths of sound waves, any electrons' heat and a film's interfaces are left out.", "known_error": "It usually reads low, and it failed its check on changes. For about 35 chalcogenide glasses and films at room temperature, it gave a median of about 0.75 of the measured value, and 0.6 to 1.15 for eight in ten. Most bulk selenides read about 0.7, as did Ge₂Sb₂Te₅, the best-measured film, while one laboratory's films and two Te-rich glasses mostly read high. It followed the changes among bulk Ge–Ga–Se glasses, but among like tellurides it did worse than assuming none. Other temperatures are unchecked, and many such glasses soften or crystallise below 600 K.", "at_300_k_w_per_m_k": 0.154, "along_x_y_and_z_at_300_k_w_per_m_k": [0.147, 0.149, 0.166], "by_temperature_w_per_m_k": {"100 K": 0.138, "150 K": 0.147, "200 K": 0.151, "250 K": 0.153, "300 K": 0.154, "400 K": 0.155, "500 K": 0.156, "600 K": 0.156}}, "dielectric_response": {"method": "Perturbation theory in r²SCAN+rVV10 by our DFT code, on one shifted k-point, with the ions' part from the harmonic modes at Γ. One soft mode can dominate that part in a cell.", "known_error": "These weren't checked against measurements, and defect levels in a quenched cell's gap can inflate them. In 99 chalcogenide cells the electronic constant was a median 6% above that of a method in VASP, and the static one 9%.", "electronic_dielectric_constant": 7.95, "static_dielectric_constant": 13.4, "mean_born_charges_e": {"Ge": 2.52, "In": 2.93, "Se": -1.05}}, "run_times": ["r²SCAN+rVV10 relaxation, perturbation theory with a field and Allen–Feldman sums in our DFT code (100 atoms): 1,025 s on 16 vCPUs (AMD EPYC)."]}